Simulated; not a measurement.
{"material": "Sn(100) on LiYF₄(101) (scheelite structure)", "family": "metal films on oxides and halides", "design": {"metal": "Sn(100)", "substrate": "LiYF4(101)"}, "interface": "Sn(100) on LiYF₄(101) (scheelite structure)", "metal_structure": "β-tin", "model": "A clean film on a clean face, at 0 K. It is strained to a common cell with at least six of its atoms to a layer, and never to a smaller one or a multiple of that, even where the two lattices match, so it usually meets the face at many different sites. The work of adhesion is the work to part them, or twice the metal's surface energy if that is less. The contact angle follows from it by the Young–Dupré equation.", "method": "r²SCAN+rVV10 with PAW at 450 eV, in the DFT code. The learned potential PET-MAD searched for the face's reconstruction and the film's placing, and DFT relaxed the lowest that it found, with the ceramic's lower half held and the film's outer layers rigid. There is no dipole correction. Each material's crystal and surface energy, and an insulator's band edges, were calculated once beforehand, and aren't among this design's timed runs.", "check_against_measurements": {"summary": "The work of adhesion was compared with published wetting, mostly read at second hand (Harding 1970, Ogino 1973, Li 1992, Gladkikh 2015, and others). Nearly all is of liquid drops, whose works were divided by 0.78, the median ratio of the liquids' measured tensions to the calculated surface energies. On 46 pairs, changes were 0.73 J/m² off, against 0.84 for predicting none, but changes of substrate alone were no better than predicting none, and Fe, Co and Ni on silica came out about 1 J/m² too low. So the least change is supported only for a change of metal. A single contact angle, fitted to all pairs, does better, at 0.60. Pairs that reacted in the laboratory were left out, though some are allowed here, such as Ti on MgO. The angle was not scored, and the height and the barrier are unchecked. Three pairs that were found later, on Y₂O₃ and BaTiO₃, were missed by 0.4 to 0.6 J/m², and leave those figures nearly as they are. Only 16 of the listed crystals were compared, so the rest are unchecked, as are films of Sb, Bi and compounds.", "properties": {"work of adhesion": {"bar": "missed, with an error in a change of 0.73 J/m² where at most 0.45 was allowed, and 73% of signs right where 80% were needed", "least_change_taken_as_resolved": "0.8 J/m²"}}, "failed": {"a work of adhesion's change between two substrates": "an error in a change of 0.68 J/m², against a bar of 0.45 and 0.60 for predicting no change"}}, "work_of_adhesion_J_per_m2": 0.29, "work_to_part_J_per_m2": 0.29, "work_to_part_before_sides_relax_J_per_m2": 0.32, "work_to_part_by_PET_MAD_J_per_m2": 0.1, "given_back_as_sides_relax_J_per_m2": {"film": 0.01, "ceramic": 0.02}, "contact_angle_degrees": 120, "metal_surface_energy_J_per_m2": 0.59, "ceramic_surface_energy_mean_of_both_faces_J_per_m2": 0.81, "first_layer_above_highest_ceramic_atom_angstrom": 2.56, "first_layer_to_nearest_ceramic_atom": {"Sn–F": {"least_angstrom": 2.67, "mean_angstrom": 3.39, "film_atoms": 10, "film_atoms_near_the_least": 3, "near_means_within_angstrom": 0.35}, "Sn–Li": {"least_angstrom": 3.56, "mean_angstrom": 3.87, "film_atoms": 10, "film_atoms_near_the_least": 6, "near_means_within_angstrom": 0.35}, "Sn–Y": {"least_angstrom": 3.7, "mean_angstrom": 4.6, "film_atoms": 10, "film_atoms_near_the_least": 1, "near_means_within_angstrom": 0.35}}, "in_the_top_angstrom_of_a_cell_of_the_bare_face": "2 F and 1 Li", "area_angstrom2": 91.4, "film_principal_strains": [0.0224, -0.0347], "angle_as_laid_between_film_shortest_in_plane_bond_and_face_shortest_repeat_degrees": 22.8, "k_mesh": [4, 2, 1], "electron_barrier_with_HSE06_edges_eV": 3.82, "ceramic_HSE06_gap_on_its_mesh_eV": 10.41, "barrier_range_over_the_middle_atoms_eV": 0.46, "barrier_definition": "The bulk's HSE06 conduction edge, lined up on the electrostatic potential at the slab's middle atoms, less the slab's r²SCAN+rVV10 Fermi level. The range is the span of those atoms' line-ups. That span is between single sites of a thin, relaxed slab, and isn't the mean's error. In 173 test designs the innermost atoms alone moved the mean by at most about 0.25 eV.", "bulk_HSE06_and_r2SCAN_edges_seconds_on_16_CPUs": 134, "crystals": ["LiYF₄ is indexed in I41/a, with a = 5.135 Å, c = 10.692 Å, as DFT relaxed it. It started from the Crystallography Open Database's entry 2001129, which PET-MAD relaxed first."], "structure_relaxed_by_PET_MAD": {"cell_angstrom": [[-4.423, 4.712, 0.0], [-10.542, -9.424, 0.0], [0.0, 0.0, 31.183]], "elements": ["F", "F", "F", "Li", "Li", "Li", "F", "F", "F", "F", "F", "F", "F", "F", "F", "Y", "Y", "Y", "Y", "Y", "Y", "F", "F", "F", "F", "F", "F", "F", "F", "F", "Li", "Li", "Li", "F", "F", "F", "F", "F", "F", "Li", "Li", "Li", "F", "F", "F", "F", "F", "F", "F", "F", "F", "Y", "Y", "Y", "Y", "Y", "Y", "F", "F", "F", "F", "F", "F", "F", "F", "F", "Li", "Li", "Li", "F", "F", "F", "Sn", "Sn", "Sn", "Sn", "Sn", "Sn", "Sn", "Sn", "Sn", "Sn", "Sn", "Sn", "Sn", "Sn", "Sn", "Sn", "Sn", "Sn", "Sn", "Sn", "Sn", "Sn", "Sn", "Sn", "Sn", "Sn", "Sn", "Sn", "Sn", "Sn", "Sn", "Sn", "Sn", "Sn", "Sn", "Sn", "Sn", "Sn", "Sn", "Sn"], "positions_angstrom": [[-7.404, -1.295, 5.5], [-9.444, -6.007, 5.5], [-5.364, 3.417, 5.5], [-7.94, -5.251, 6.134], [-14.402, -5.251, 6.134], [-5.9, -0.539, 6.134], [-11.402, -4.391, 6.428], [-2.9, 0.321, 6.428], [-4.94, -4.391, 6.428], [-11.084, -1.735, 6.702], [-13.123, -6.447, 6.702], [-4.621, -1.735, 6.702], [-9.607, -8.333, 6.956], [-5.528, 1.091, 6.956], [-7.568, -3.621, 6.956], [-8.837, -1.708, 7.017], [-10.877, -6.42, 7.017], [-2.375, -1.708, 7.017], [-12.082, -3.192, 8.127], [-3.58, 1.52, 8.127], [-5.619, -3.192, 8.127], [-8.958, -6.012, 8.118], [-4.878, 3.411, 8.118], [-6.918, -1.301, 8.118], [-9.811, -3.22, 8.408], [-11.851, -7.932, 8.408], [-7.771, 1.492, 8.408], [-9.506, -0.545, 8.845], [-11.546, -5.257, 8.845], [-3.044, -0.545, 8.845], [-8.845, -4.564, 9.305], [-0.343, 0.148, 9.305], [-6.805, 0.148, 9.305], [-13.686, -3.702, 9.685], [-5.184, 1.01, 9.685], [-7.224, -3.702, 9.685], [-11.653, -2.165, 10.136], [-3.15, 2.533, 10.144], [-5.198, -2.158, 10.142], [-10.009, -1.328, 10.442], [-12.049, -6.067, 10.428], [-3.542, -1.356, 10.438], [-7.34, -0.575, 10.972], [-9.383, -5.321, 10.932], [-0.87, -0.612, 10.944], [-9.081, -2.66, 11.37], [-11.117, -7.386, 11.379], [-7.039, 2.057, 11.424], [-11.999, -4.632, 11.708], [-3.476, 0.079, 11.738], [-5.523, -4.609, 11.748], [-8.845, -7.4, 11.638], [-4.762, 2.016, 11.65], [-6.814, -2.662, 11.65], [-10.043, -4.175, 12.749], [-1.516, 0.532, 12.766], [-7.994, 0.562, 12.831], [-11.337, -2.305, 12.854], [-2.819, 2.394, 12.888], [-4.888, -2.291, 12.894], [-9.834, -8.862, 13.087], [-5.743, 0.546, 13.08], [-7.819, -4.138, 13.074], [-7.557, -1.488, 13.386], [-9.56, -6.208, 13.357], [-5.436, 3.216, 13.376], [-6.505, -5.344, 13.456], [-12.935, -5.346, 13.52], [-4.415, -0.63, 13.528], [-11.485, -4.601, 14.317], [-2.939, 0.062, 14.371], [-9.543, 0.108, 14.36], [-17.659, -5.044, 16.947], [-20.685, -5.936, 17.074], [-19.252, -11.628, 17.066], [-22.235, -12.587, 16.994], [-14.664, -4.11, 16.974], [-14.385, -7.056, 16.932], [-17.346, -7.956, 16.416], [-20.3, -8.88, 16.836], [-23.325, -9.836, 16.804], [-26.309, -10.789, 16.945], [-12.104, -6.35, 19.829], [-15.096, -7.3, 19.821], [-18.024, -8.224, 19.41], [-21.047, -9.164, 19.847], [-24.04, -10.106, 19.714], [-16.459, -4.643, 19.796], [-19.431, -5.597, 19.807], [-18.019, -11.22, 19.813], [-21.032, -12.176, 19.784], [-24.032, -13.122, 19.771], [-17.272, -4.908, 22.749], [-20.265, -5.851, 22.749], [-18.835, -11.505, 22.749], [-21.828, -12.448, 22.749], [-14.279, -3.966, 22.749], [-14.312, -7.029, 22.749], [-17.305, -7.971, 22.749], [-20.298, -8.914, 22.749], [-23.291, -9.856, 22.749], [-26.284, -10.798, 22.749], [-12.068, -6.322, 25.683], [-15.061, -7.264, 25.683], [-18.054, -8.207, 25.683], [-21.046, -9.149, 25.683], [-24.039, -10.092, 25.683], [-16.524, -4.673, 25.683], [-19.517, -5.615, 25.683], [-18.087, -11.269, 25.683], [-21.08, -12.212, 25.683], [-24.073, -13.154, 25.683]]}, "structure_relaxed_by_DFT": {"cell_angstrom": [[-4.423, 4.712, 0.0], [-10.542, -9.424, 0.0], [0.0, 0.0, 31.183]], "elements": ["F", "F", "F", "Li", "Li", "Li", "F", "F", "F", "F", "F", "F", "F", "F", "F", "Y", "Y", "Y", "Y", "Y", "Y", "F", "F", "F", "F", "F", "F", "F", "F", "F", "Li", "Li", "Li", "F", "F", "F", "F", "F", "F", "Li", "Li", "Li", "F", "F", "F", "F", "F", "F", "F", "F", "F", "Y", "Y", "Y", "Y", "Y", "Y", "F", "F", "F", "F", "F", "F", "F", "F", "F", "Li", "Li", "Li", "F", "F", "F", "Sn", "Sn", "Sn", "Sn", "Sn", "Sn", "Sn", "Sn", "Sn", "Sn", "Sn", "Sn", "Sn", "Sn", "Sn", "Sn", "Sn", "Sn", "Sn", "Sn", "Sn", "Sn", "Sn", "Sn", "Sn", "Sn", "Sn", "Sn", "Sn", "Sn", "Sn", "Sn", "Sn", "Sn", "Sn", "Sn", "Sn", "Sn", "Sn", "Sn"], "positions_angstrom": [[-7.404, -1.295, 5.5], [-9.444, -6.007, 5.5], [-5.364, 3.417, 5.5], [-7.94, -5.251, 6.134], [-14.402, -5.251, 6.134], [-5.9, -0.539, 6.134], [-11.402, -4.391, 6.428], [-2.9, 0.321, 6.428], [-4.94, -4.391, 6.428], [-11.084, -1.735, 6.702], [-13.123, -6.447, 6.702], [-4.621, -1.735, 6.702], [-9.607, -8.333, 6.956], [-5.528, 1.091, 6.956], [-7.568, -3.621, 6.956], [-8.837, -1.708, 7.017], [-10.877, -6.42, 7.017], [-2.375, -1.708, 7.017], [-12.082, -3.192, 8.127], [-3.58, 1.52, 8.127], [-5.619, -3.192, 8.127], [-8.958, -6.012, 8.118], [-4.878, 3.411, 8.118], [-6.918, -1.301, 8.118], [-9.811, -3.22, 8.408], [-11.851, -7.932, 8.408], [-7.771, 1.492, 8.408], [-9.506, -0.545, 8.845], [-11.546, -5.257, 8.845], [-3.044, -0.545, 8.845], [-8.845, -4.564, 9.305], [-0.343, 0.148, 9.305], [-6.805, 0.148, 9.305], [-13.686, -3.702, 9.685], [-5.184, 1.01, 9.685], [-7.224, -3.702, 9.685], [-11.657, -2.149, 10.094], [-3.15, 2.542, 10.104], [-5.193, -2.153, 10.104], [-10.015, -1.311, 10.477], [-12.051, -6.056, 10.458], [-3.539, -1.356, 10.468], [-7.326, -0.588, 10.964], [-9.382, -5.33, 10.915], [-0.861, -0.63, 10.925], [-9.077, -2.653, 11.362], [-11.114, -7.394, 11.354], [-7.031, 2.057, 11.43], [-11.965, -4.583, 11.627], [-3.438, 0.117, 11.659], [-5.496, -4.569, 11.69], [-8.837, -7.398, 11.642], [-4.746, 2.01, 11.658], [-6.796, -2.663, 11.658], [-10.055, -4.168, 12.741], [-1.52, 0.53, 12.751], [-7.992, 0.554, 12.851], [-11.337, -2.274, 12.803], [-2.804, 2.418, 12.842], [-4.876, -2.279, 12.865], [-9.829, -8.856, 13.058], [-5.717, 0.522, 13.024], [-7.819, -4.144, 13.026], [-7.508, -1.497, 13.382], [-9.562, -6.203, 13.333], [-5.392, 3.225, 13.365], [-6.596, -5.364, 13.581], [-13.052, -5.379, 13.7], [-4.495, -0.67, 13.678], [-11.535, -4.559, 14.239], [-2.963, 0.085, 14.292], [-9.552, 0.071, 14.283], [-17.759, -5.068, 17.012], [-20.773, -5.932, 17.02], [-19.351, -11.624, 17.03], [-22.323, -12.591, 17.032], [-14.766, -4.133, 17.039], [-14.473, -7.092, 16.821], [-17.426, -7.93, 16.252], [-20.386, -8.876, 16.895], [-23.444, -9.876, 16.59], [-26.404, -10.812, 16.814], [-12.017, -6.344, 19.73], [-15.035, -7.295, 19.726], [-18.018, -8.225, 19.285], [-21.0, -9.163, 19.834], [-23.945, -10.113, 19.53], [-16.37, -4.642, 19.79], [-19.361, -5.602, 19.753], [-17.928, -11.222, 19.761], [-20.916, -12.19, 19.75], [-23.942, -13.142, 19.778], [-17.256, -4.904, 22.7], [-20.249, -5.846, 22.7], [-18.819, -11.501, 22.7], [-21.812, -12.443, 22.7], [-14.263, -3.962, 22.7], [-14.296, -7.024, 22.7], [-17.289, -7.967, 22.7], [-20.282, -8.909, 22.7], [-23.275, -9.852, 22.7], [-26.268, -10.794, 22.7], [-12.052, -6.318, 25.634], [-15.044, -7.26, 25.634], [-18.037, -8.202, 25.634], [-21.03, -9.145, 25.634], [-24.023, -10.087, 25.634], [-16.508, -4.668, 25.634], [-19.5, -5.611, 25.634], [-18.071, -11.265, 25.634], [-21.064, -12.208, 25.634], [-24.057, -13.15, 25.634]]}, "run_times": ["search of a film's placings with PET-MAD (112 atoms): 89 s on 16 vCPUs (AMD EPYC).", "r²SCAN+rVV10 relaxation of a slab, 5 runs (40 to 112 atoms): 76 to 312 s each on 16 vCPUs (AMD EPYC, Intel Xeon).", "r²SCAN+rVV10 levels of a slab (112 atoms): 84 s on 16 vCPUs (AMD EPYC)."]}